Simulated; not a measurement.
{"formula": "CsK3Br4", "space_group": "Cmmm", "property": "relaxed structure and formation energy", "method": {"name": "r²SCAN+rVV10", "program": "dft"}, "notes": ["A learned potential took the relaxation's first steps, and DFT finished it. No distortion of lower symmetry was looked for, except any that an order of spins or orbitals brings, so the crystal may be unstable against one.", "The hull is built from a list of measured and predicted phases of these elements, in the same method. Most of those were relaxed by a learned potential and then loosely by DFT, which in a few left the potential's cell as it was.", "A label such as K1 counts that element's sites, in the structure's order.", "The formation energy is relative to bcc Cs, bcc K and solid Br₂.", "Our list of phases has no other structure of this formula, so none was compared.", "The gap of a halide in r²SCAN+rVV10 is typically 25 to 35% too narrow, by our tests."], "structure": {"cell": {"a": 9.562, "b": 13.461, "c": 4.733}, "sites": [["Cs", "2a", 0, 0, 0], ["K", "2b", 0.5, 0, 0], ["K", "4f", 0.25, 0.25, 0.5], ["Br", "4h", 0.2697, 0, 0.5], ["Br", "4i", 0, 0.2594, 0]], "relaxed_in": "r²SCAN+rVV10", "before_relaxation": {"source": "a calculated one from the Alexandria database", "space_group": "Cmmm", "cell": {"a": 9.733, "b": 13.754, "c": 4.858}, "sites": [["Cs", "2a", 0, 0, 0], ["K", "2b", 0.5, 0, 0], ["K", "4f", 0.25, 0.25, 0.5], ["Br", "4h", 0.2683, 0, 0.5], ["Br", "4i", 0, 0.2578, 0]]}}, "values": {"formation_energy_eV_per_atom": -1.972, "energy_above_hull_meV_per_atom": 27, "cohesive_energy_eV_per_atom": 3.16, "band_gap_eV": 4.86, "gap_is_direct": true, "least_direct_gap_eV": 4.86, "density_g_per_cm3": 3.11, "volume_Å3_per_atom": 38.08, "magnetic_order": "none", "dimensions_of_bonding": 3, "is_polar": false, "nearest_neighbours_Å": {"K–Br": 3.23, "Cs–Br": 3.49}, "neighbours": {"Cs": "6 Br (2 at 3.49 and 4 at 3.50 Å) [CsBr₆ octahedron, angles 85 to 95°]", "K1": "6 Br (4 at 3.23 and 2 at 3.24 Å) [KBr₆ octahedron, angles 86 to 94°]", "K2": "6 Br at 3.37 Å [KBr₆ octahedron, angles 86 to 94°]", "Br1": "4 K (2 at 3.23 and 2 at 3.37 Å) and 2 Cs at 3.50 Å", "Br2": "5 K (1 at 3.24 and 4 at 3.37 Å) and 1 Cs at 3.49 Å"}, "lowest_mixture_of_other_formulas": [{"formula": "KBr", "space_group": "Fm-3m", "share_of_atoms": 0.75, "formation_energy_eV_per_atom": -1.979, "structure_is_from": "the Materials Project"}, {"formula": "CsBr", "space_group": "Pm-3m", "share_of_atoms": 0.25, "formation_energy_eV_per_atom": -2.06, "structure_is_from": "the Materials Project"}], "energy_above_that_mixture_meV_per_atom": 27}, "notes_on_the_results": {"notes": ["The relaxed crystal is itself among the listed phases, one from Alexandria.", "No moments survive from a start with parallel spins.", "The band gap is direct, at Γ."], "on_the_method": {"known_error": "On compounds with a large volume per atom in our tests, it missed measured formation enthalpies by 0.06 eV per atom and volumes by 1.7% on average. Its competing phases and elements may have used any of our builds. Put on one zero, their energies agreed within 0.13 meV per atom in nine of ten, but about one magnetic run in fifty ended in another state."}}, "run_times": {"relaxation_and_ground_state": ["The learned potential PET-MAD, first guess at the structure, which DFT may not use (8 atoms): 14 s on 4 vCPUs (AMD EPYC).", "r²SCAN+rVV10 single point (8 atoms, 32 k-points, spin-polarised): 12 s on 4 vCPUs (Intel Xeon).", "r²SCAN+rVV10 relaxation (8 atoms, 32 k-points, 5 steps): 11 s on 4 vCPUs (Intel Xeon).", "r²SCAN+rVV10 relaxation (8 atoms, 120 k-points, 2 steps): 4 s on 16 vCPUs (AMD EPYC).", "r²SCAN+rVV10 single point with band energies (8 atoms, 32 k-points, bands at 64 k-points): 6 s on 16 vCPUs (AMD EPYC).", "r²SCAN+rVV10 single point with band energies (8 atoms, 32 k-points, bands at 4 k-points): 10 s on 4 vCPUs (Intel Xeon).", "Together these used 5.8 vCPU-minutes."]}}